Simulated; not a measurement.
{"formula": "Hg2Cr2O8·H2O", "space_group": "C2/c", "property": "Seebeck coefficient against doping and temperature", "of": {"carriers": "electrons"}, "method": {"name": "Boltzmann equation at a constant relaxation time, on HSE06's bands with spin–orbit coupling, as our own script fitted them to its levels and r²SCAN's", "program": "The DFT code and BoltzTraP2 26.3.1", "known_error": "In our only tests with gaps over 1 eV in r²SCAN, on three oxides and TiCoSb, whose gaps reach 2.2 eV, it fell short of all 14 measured coefficients, typically by a third. Our checks add no k-points between the lines that a note describes, so a value can occasionally be off by several times what they show, above all where many bands cross near an edge, as in a supercell."}, "notes": ["Each mass is that of one parabolic band with as many electrons and the same conductivity or Seebeck coefficient.", "The values without an axis are for grains of all orientations side by side. In so low a symmetry the axes are the conductivity's principal ones, which are found anew at each doping and temperature.", "While one sign of carrier conducts, the coefficient depends on how the relaxation time changes with energy, and not on its length. The second set of values has scattering in proportion to the density of states, which in doped crystals missed measurements by more, nearly always falling short, and sometimes had the wrong sign.", "Doping only moves the Fermi level in the static crystal's bands, which is crude at 10²¹ per cm³. Phonon drag and polarons are left out, and whether the crystal can be so doped or so heated isn't calculated.", "The remaining notes are on the crystal's structure and ground state.", "The gap in r²SCAN+rVV10 is typically 20 to 30% too narrow, by our tests."], "caution": "Some of these results are doubtful; see the notes after them.", "values": {"net_doping_per_cm3": [1e+18, 1e+19, 1e+20, 1e+21], "seebeck_coefficient_microvolt_per_K": {"300 K": [-716, -518, -320, -123], "600 K": [-765, -566, -368, -168], "900 K": [-795, -596, -398, -199]}, "seebeck_coefficient_with_scattering_by_density_of_states_microvolt_per_K": {"300 K": [-697, -499, -301, -110], "600 K": [-752, -554, -356, -157], "900 K": [-785, -587, -388, -190]}, "seebeck_coefficient_by_axis_microvolt_per_K": {"best conducting": {"300 K": [-723, -524, -326, -128], "600 K": [-763, -565, -366, -164], "900 K": [-789, -590, -392, -191]}, "second": {"300 K": [-684, -485, -287, -94], "600 K": [-767, -569, -372, -184], "900 K": [-813, -615, -417, -223]}, "third": {"300 K": [-718, -520, -321, -120], "600 K": [-775, -577, -378, -182], "900 K": [-820, -622, -423, -229]}}, "conductivity_over_relaxation_time_1e18_per_ohm_m_s": {"300 K": [0.0089, 0.089, 0.88, 7.7], "600 K": [0.0064, 0.063, 0.63, 5.6], "900 K": [0.0048, 0.048, 0.48, 4.3]}, "conductivity_over_relaxation_time_by_axis_1e18_per_ohm_m_s": {"best conducting": {"300 K": [0.021, 0.21, 2.0, 19], "600 K": [0.015, 0.15, 1.5, 13], "900 K": [0.011, 0.11, 1.1, 10]}, "second": {"300 K": [0.0042, 0.041, 0.4, 2.8], "600 K": [0.0026, 0.026, 0.25, 2.2], "900 K": [0.0021, 0.021, 0.2, 1.9]}, "third": {"300 K": [0.002, 0.02, 0.2, 1.7], "600 K": [0.0015, 0.015, 0.15, 1.3], "900 K": [0.0012, 0.012, 0.12, 1.1]}}, "fermi_level_above_the_conduction_band_bottom_eV": {"300 K": [-0.16, -0.1, -0.04, 0.03], "600 K": [-0.37, -0.26, -0.13, 0.0], "900 K": [-0.6, -0.42, -0.24, -0.05]}, "conductivity_mass_in_electron_masses": {"300 K": [3.2, 3.2, 3.2, 3.6], "600 K": [4.4, 4.4, 4.5, 5.0], "900 K": [5.8, 5.9, 5.9, 6.5]}, "seebeck_mass_in_electron_masses": {"300 K": [5.6, 5.6, 5.5, 4.7], "600 K": [4.1, 4.1, 4.0, 3.6], "900 K": [3.4, 3.4, 3.4, 3.2]}, "highest_power_factor_over_relaxation_time_1e10_W_per_m_K2_s": {"300 K": 14, "600 K": 16, "900 K": 17}, "doping_at_that_power_factor_per_cm3": {"300 K": 5e+20, "600 K": 8e+20, "900 K": 1e+21}, "seebeck_coefficient_at_that_power_factor_microvolt_per_K": {"300 K": -185, "600 K": -191, "900 K": -199}, "gap_of_these_bands_eV": 3.41}, "structure": {"cell": {"a": 11.892, "b": 5.113, "c": 13.065, "beta": 108.53}, "sites": [["Hg", "8f", 0.1245, 0.2245, 0.3743], ["Cr", "8f", 0.1489, 0.3068, 0.0983], ["O", "4e", 0, 0.8538, 0.25], ["O", "8f", 0.049, 0.3617, 0.1651], ["O", "8f", 0.0857, 0.1701, 0.9847], ["O", "8f", 0.2008, 0.4001, 0.573], ["O", "8f", 0.2458, 0.3742, 0.8302], ["H", "8f", 0.0325, 0.264, 0.708]], "relaxed_in": "r²SCAN+rVV10", "starting_structure": "a measured one from the Crystallography Open Database"}, "ground_state": {"method": "r²SCAN+rVV10", "program": "dft", "energy_above_hull_meV_per_atom": 1, "magnetic_order": "none"}, "notes_on_the_results": {"notes": ["The bands are r²SCAN's, corrected by a fit to HSE06's own levels at 36 k-points. Near the edges the fit misses a point that is left out of it by about 4 meV, on average.", "The bands have a gap of 3.41 eV, against a gap of 2.35 eV in r²SCAN with spin–orbit coupling.", "The sums count the calculated bands' states within 1.2 eV of the band edges, with BoltzTraP2's limit on the Fermi function's argument (fd._FD_XMAX) set to 60. For the second set, our script finds the mean squared velocity at each energy in bins of 0.005 meV, on up to eight randomly shifted k-meshes.", "BoltzTraP2 interpolated the bands from 956 k-points that symmetry leaves distinct, and misses further points near the edges by about 1 meV. The crystal's lattice planes lie up to 12.4 Å apart, so each k-point near a band edge was put on a line of 16 across the zone, at right angles to those planes. As a check, the sums were repeated with lines of half as many, and with a Fourier series that is smoother from one line to the next, each time with other random shifts. That changes the given tables of Seebeck coefficients and conductivities by 2% or less, with a coefficient's size taken as at least 86 μV/K and at most 500.", "The highest power factor is sought among the dopings of 10¹⁷ to 10²¹ per cm³ that give the coefficient the carriers' own sign, and leave the Fermi level within 0.5 eV of the gap. At 900 K it is still rising at one of those limits."]}, "run_times": {"this_property": ["r²SCAN single point (30 atoms, 30 k-points): 13 s on 4 vCPUs (AMD EPYC).", "r²SCAN single point (30 atoms, 120 k-points): 19 s on 16 vCPUs (Intel Xeon).", "r²SCAN single point with band energies, 3 runs (30 atoms, 30 k-points): from 11 s (bands at 65 k-points) to 15 s (bands at 45 k-points) on 16 vCPUs (AMD EPYC), summing to 41 s.", "r²SCAN+SOC single point with band energies, 5 runs (30 atoms, 30 k-points): from 28 s (bands at 6 k-points) to 81 s (bands at 60 k-points) on 16 vCPUs (Intel Xeon), summing to 4.9 min.", "Gaussian-process model of a hybrid's correction to the bands, 3 runs: 2 to 3 s each on 4 vCPUs (AMD EPYC), summing to 7 s.", "HSE06+SOC single point with band energies, 5 runs (30 atoms, 15 k-points, bands at 6 k-points, light settings): 67 s to 3.7 min each on 32 vCPUs, summing to 11 min.", "r²SCAN+SOC single point with band energies, 13 runs (30 atoms, 30 k-points, bands at 60 k-points): 90 s to 10 min each on 16 vCPUs (Intel Xeon), summing to 41 min.", "BoltzTraP2, band interpolation and Boltzmann transport, 3 runs (30 atoms, 22 bands): from 27 s (484 irreducible k-points) to 43 s (956 irreducible k-points) on 4 vCPUs (AMD EPYC), summing to 1.7 min.", "Together these used 19 vCPU-hours."]}}